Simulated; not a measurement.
{"formula": "CuScSb2S5", "space_group": "Cmc2_1", "property": "point defect", "of": {"defect": "Sc on Sb's site", "site": ["Sb", "4a", 0, 0.3491, 0.7845]}, "method": {"name": "HSE06 supercell at one k-point, with the atoms held where r²SCAN+rVV10 left them after a search in PBEsol, and corrected for its size", "program": "VASP 6.6.1, with our DFT code for the band gap and the permittivities, and pydefect 0.10.1 for the correction"}, "notes": ["Charges from +2 to −2 were calculated, in a supercell of 54 atoms whose images lie 10.6 Å apart. There, at one mean-value k-point, away from Γ, VASP relaxed 19 defect structures with PBEsol, and then, with r²SCAN+rVV10, the best at each charge that the defect held. A relaxation stops, often at its first step in the second functional, once it is predicted to gain under 4 meV more in the first or 8 meV in the second, and that gain is counted. One that runs out of steps may have up to 50 meV left. The size correction (after Kumagai and Oba) uses a static permittivity of 13 to 40 by axis. Of two sites it is on the one that is lowest at a charge of 0, by 0.34 eV in PBEsol. Its other charges were started only there, and on another site its levels may differ.", "An electron that might trap itself beside it wasn't sought. Only the nearest neighbours are listed, so longer bonds may be left out.", "The remaining notes are on the crystal's structure and ground state.", "r²SCAN+rVV10 puts Cu's and Ag's filled d levels too high, so such a compound's gap is typically 0.6 to 1.1 eV too narrow, and can close."], "caution": "Some of these results are doubtful; see the notes after them.", "structure": {"cell": {"a": 3.777, "b": 17.925, "c": 11.718}, "sites": [["Cu", "4a", 0, 0.0737, 0], ["Sc", "4a", 0, 0.2997, 0.4495], ["Sb", "4a", 0, 0.3491, 0.7845], ["Sb", "4a", 0, 0.4123, 0.1866], ["S", "4a", 0, 0.0058, 0.163], ["S", "4a", 0, 0.1524, 0.4346], ["S", "4a", 0, 0.189, 0.0922], ["S", "4a", 0, 0.2115, 0.795], ["S", "4a", 0, 0.4412, 0.395]], "relaxed_in": "r²SCAN+rVV10", "starting_structure": "a calculated one from the Alexandria database"}, "values": {"host_band_gap_eV": 1.58, "stable_charges": [0, -2], "further_charges_may_be_stable": true, "transition_levels": [{"charges": "0/-2", "above_valence_band_eV": 1.54, "below_conduction_band_eV": 0.04}]}, "ground_state": {"method": "r²SCAN+rVV10", "program": "our DFT code", "energy_above_hull_meV_per_atom": 16, "magnetic_order": "none"}, "notes_on_the_results": {"notes": ["VASP then ran HSE06 on three of the defect's structures and on the perfect cell, with the atoms held. Those are the states that were stable in r²SCAN or might become so, with any other spin that lay lowest in PBEsol but that neither of the two could hold, and the hybrid hasn't tested any other charge. The valence-band top is the perfect cell's highest level, moved by r²SCAN's step from its k-point to the true top, and the gap of 1.6 eV is HSE06's by our DFT code. These values leave out spin–orbit coupling, which narrows the ground state's gap by 0.02 eV.", "As the Fermi level rises through the gap, the defect's charge goes from 0 to −2. (0/−2) lies 1.54 eV above the valence-band top and 0.04 eV below the conduction-band bottom. It takes more than one electron at once, but there the charge −1 lies 0.09 eV higher, so near that a negative U isn't shown. No positive state was found to be stable in the gap.", "Counting from the valence-band top, the study from r²SCAN+rVV10's energies, in the same gap, has (0/−2) at 1.56 eV.", "At a charge of 0, it has 5 S at 2.43 to 2.67 Å, where Sb had 3 S at 2.47 to 2.58 Å, and lies 0.4 Å off the site. At a charge of −2, it has 6 S at 2.46 to 2.84 Å, where Sb had 4 S at 2.47 to 3.02 Å, and lies 0.3 Å off the site, and one S atom has moved 1.0 Å towards the defect's site.", "Where Sc has a partly filled d or f shell, its levels are less sure, since its structures and spins come from semilocal functionals, and a hybrid too can misplace such a shell. That near the conduction-band bottom, and at so high a charge, (0/−2) may not lie in the gap at all, given the error of the correction for the cell's size."], "on_the_method": {"known_error": "This sort of defect wasn't checked systematically, but donors' levels deeper than 0.1 eV were 0.3 eV from measured ones on average, and anion vacancies' 0.5 eV."}}, "run_times": {"this_property": ["Our DFT code, r²SCAN single point, 2 runs (18 atoms): 16 s (24 k-points) and 47 s (120 k-points) on 4 vCPUs (AMD EPYC).", "Our DFT code, r²SCAN single point with band energies, 2 runs (18 atoms, 81 k-points): 16 s (bands at 16 k-points) and 26 s (bands at 86 k-points) on 16 vCPUs (AMD EPYC).", "Our DFT code, HSE06 single point with band energies (18 atoms, 60 k-points, bands at 2 k-points): 2.4 min on 32 vCPUs (Intel Xeon).", "Our DFT code, r²SCAN single point with band energies (18 atoms, 81 k-points, bands at 4 k-points): 25 s on 4 vCPUs (Intel Xeon).", "Our DFT code, r²SCAN DFPT Γ-point phonons, permittivity and Born charges with their ground state (18 atoms, 81 k-points, further k-points of its own for the field's response): 2.3 min on 16 vCPUs (Intel Xeon).", "pydefect, finite-size charge corrections, 20 runs: 2 to 3 s each on 4 vCPUs (AMD EPYC), summing to 41 s.", "Its runs, timed or not, include those on the perfect crystal, and the semilocal search for the defect's structures."]}}